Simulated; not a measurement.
{"formula": "Zn6Ga8Sn", "space_group": "R-3", "property": "Mössbauer parameters", "of": {"nucleus": "119Sn"}, "method": {"name": "r²SCAN", "program": "dft", "known_error": "In our tests its isomer shifts missed 27 measured ones by 0.12 mm/s on average, and its splittings were typically a quarter off, and too large for tin(II)."}, "notes": ["The parameters are for atoms at rest. Velocities are for the γ ray of 23.87 keV. The splitting has the sign of eQVzz, for the excited level's tabulated quadrupole moment Q of −132 mb (Stone, IAEA, INDC(NDS)-0833, 2021).", "The isomer shift is against CaSnO₃ or SnO₂, from the density at the nucleus by a straight line that is fitted to the measured shifts of 27 sites. How well it ranks similar crystals hasn't been tested.", "Spin–orbit coupling is left out, which can move the gradients at and beside Sn. In our tests it moved some heavy elements' by next to nothing, and Bi's in Bi₂Se₃ by over half.", "The remaining notes are on the crystal's structure and ground state.", "r²SCAN puts grey tin, the reference for Sn, about 0.1 eV per atom too far below white tin, the metal (against the real difference in Mehl et al., arXiv:2010.07168). So a metal's formation energy can be about 0.1 eV too high for each Sn atom, as our fit to measured intermetallics also finds, with a wide scatter. That changes its energy above the hull only where elemental Sn is a competing phase."], "values": {"sites": {"Sn": {"isomer_shift_mm_per_s": 2.93, "quadrupole_splitting_mm_per_s": 0.44, "Vzz_1e21_V_per_m2": -5.29, "asymmetry": 0, "Vzz_axis": "along c (towards a neighbouring Ga)"}}}, "structure": {"cell": {"a": 8.023, "c": 14.231}, "sites": [["Zn", "18f", -0.0074, 0.1915, 0.3651], ["Ga", "6c", 0, 0, 0.2083], ["Ga", "18f", 0.0086, 0.6767, 0.132], ["Sn", "3a", 0, 0, 0]], "relaxed_in": "r²SCAN", "starting_structure": "a calculated one from the Alexandria database"}, "ground_state": {"method": "r²SCAN", "program": "dft", "energy_above_hull_meV_per_atom": 107, "magnetic_order": "none"}, "notes_on_the_results": {"notes": ["At Sn, a coarser mesh of k-points changes the quadrupole splitting by 0.03 mm/s.", "By Löwdin's projections, Sn's valence shell holds 1.62 s and 2.24 p electrons, of which the p orbital along the axis of Vzz holds 0.67 electrons, and the two across it 0.79 each on average. These counts move charge from anions to cations, so they compare only between sites with like neighbours, and to about 0.03 electron. In our tests an imbalance of under 0.2 electron followed the gradient poorly. In a few test crystals an s electron was worth about +3.6 mm/s of shift, and a p electron −0.4."]}, "run_times": {"this_property": ["r²SCAN single point with electric field gradients, 2 runs (15 atoms): 23 s (400 k-points) and 31 s (704 k-points) on 16 vCPUs (Intel Xeon).", "r²SCAN single point (15 atoms, 400 k-points): 26 s on 16 vCPUs (Intel Xeon).", "Together these used 21 vCPU-minutes."]}}